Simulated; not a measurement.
{"formula": "Mn4Nb2O9", "space_group": "P-3c1", "property": "dielectric response", "method": {"name": "r²SCAN+U (U = 1.7 eV on Mn) finite displacements for the vibrations and the Born charges, by forces and Berry phases, and HSE06 perturbation theory for the electronic permittivity, at 0 K, in its magnetic order", "program": "dft", "known_error": "In our tests of this method on magnetic insulators in which HSE06 gave a value, most of them with a U, the electronic permittivity was typically 5% from the measured one (12 crystals, whose mean errors reached 10%), and the static one typically 7% (15, many measured at room temperature, whose mean errors reached 21%)."}, "notes": ["Perturbation theory here doesn't take r²SCAN with spin, so the electronic permittivity is HSE06's, on the same structure.", "The indices and the reflectance, at normal incidence, hold well below the gap and above the vibrations, and the polarisability is by Clausius and Mossotti's relation. A single permittivity is a mean over directions, and the single index and the reflectance follow from the mean electronic permittivity. The principal indices are listed lowest first, and the birefringence is their spread.", "Tensors have x along a and y in the plane of a and b, and a Born tensor is that of the atom at its site's listed position, with a row for each direction of the field. An element's sites are numbered in the structure's order.", "The listed frequencies are harmonic, at Γ and transverse, with each degenerate set given once. Stability away from Γ wasn't calculated.", "The remaining notes are on the crystal's structure and ground state.", "In our tests on oxides of divalent Mn or Ni, the gap in r²SCAN with a U was mostly too narrow, by up to 1.8 eV.", "r²SCAN+U can choose the wrong magnetic order, or give one to a crystal that really has none."], "structure": {"cell": {"a": 5.321, "c": 14.316}, "sites": [["Mn", "4d", "1/3", "2/3", 0.0182], ["Mn", "4d", "1/3", "2/3", 0.3022], ["Nb", "4c", 0, 0, 0.1423], ["O", "6f", 0.2782, 0, 0.25], ["O", "12g", 0.0271, 0.336, 0.9142]], "relaxed_in": "r²SCAN+U (U = 1.7 eV on Mn)", "starting_structure": "a measured one from the Crystallography Open Database"}, "values": {"static_permittivity": 17.9, "electronic_permittivity": 4.62, "ionic_permittivity": 13.3, "refractive_index": 2.15, "principal_refractive_indices": [2.099, 2.175, 2.175], "birefringence": 0.076, "reflectance_below_the_gap": 0.133, "electronic_polarisability_Å3_per_formula_unit": 22.9, "static_permittivity_tensor": [[17.0, 0, 0], [0, 17.0, 0], [0, 0, 19.7]], "electronic_permittivity_tensor": [[4.73, 0, 0], [0, 4.73, 0], [0, 0, 4.4]], "born_charges_e": [{"site": "Mn1", "mean": 2.74, "tensor": [[2.69, 0.05, 0], [-0.05, 2.69, 0], [0, 0, 2.85]]}, {"site": "Mn2", "mean": 2.4, "tensor": [[2.7, -0.1, 0], [0.1, 2.7, 0], [0, 0, 1.8]]}, {"site": "Nb", "mean": 5.71, "tensor": [[5.78, 0.13, 0], [-0.13, 5.78, 0], [0, 0, 5.58]]}, {"site": "O1", "mean": -2.44, "tensor": [[-3.05, 0, 0], [0, -1.67, 0.33], [0, 0.23, -2.58]]}, {"site": "O2", "mean": -2.4, "tensor": [[-1.85, 0.72, 0.54], [0.7, -3.23, -0.81], [0.65, -0.86, -2.12]]}], "infrared_active_frequencies_cm-1": [68, 137, 145, 177, 211, 211, 225, 235, 264, 270, 337, 356, 360, 362, 395, 428, 538, 543, 569, 573, 706], "permittivity_that_each_adds": [0.21, 0.73, 0.38, 0.54, 0.24, 1.53, 0.33, 2.47, 2.13, 0.01, 0.52, 0.01, 0.79, 0.69, 0.25, 0.61, 0.0, 0.39, 0.07, 1.29, 0.07], "other_optical_frequencies_cm-1": [71, 120, 123, 126, 133, 147, 161, 175, 175, 178, 189, 201, 237, 240, 258, 277, 296, 305, 313, 327, 349, 350, 355, 359, 395, 407, 430, 431, 538, 600, 604, 607, 607, 634, 751, 752, 757], "highest_polar_longitudinal_frequency_cm-1": 752}, "measured": ["Measured: highest zone-centre phonon 773 cm⁻¹ (polycrystal, 295 K, Raman).", "Measured: static permittivity 16 (at microwave frequency).", "Measured: static permittivity 16 (ordered corundum-type, ceramic, at microwave frequencies)."], "ground_state": {"method": "r²SCAN+U", "program": "dft", "energy_above_hull_meV_per_atom": 0, "magnetic_order": "antiferromagnetic"}, "notes_on_the_results": {"notes": ["Of the 13.3 that the ions add to the mean permittivity, 2.47 comes from the vibration at 235 cm⁻¹ (kinetic energy 53% O and 46% Mn), 2.13 from that at 264 cm⁻¹ (72% O and 26% Nb) and 1.53 from that at 211 cm⁻¹ (85% Mn and 15% O). The lowest vibration that adds 0.1 or more is at 68 cm⁻¹ (43% Mn, 37% Nb and 21% O), and adds 0.21. The polar vibrations' mean frequency, weighted by what each adds and taken over inverse squares, is 222 cm⁻¹.", "The lowest optical vibration's kinetic energy is 43% Mn, 37% Nb and 21% O, and the highest one's 95% O.", "The structure's symmetry forbids piezoelectricity.", "For comparison, the crystal was relaxed again and calculated wholly in PBEsol, with a U of 3.9 eV on Mn. Its volume there is 0.2% smaller. That gives a mean electronic permittivity of 5.26 and a static one of 19.0, with the lowest vibration at 66 cm⁻¹. That relaxation, and any run in PBEsol with phonons or Berry phases, count in this record's times, but not in its values."]}, "run_times": {"this_property": ["r²SCAN+U finite-difference Γ-point phonons with their ground state (30 atoms, 50 k-points, spin-polarised): 12 min on 16 vCPUs (AMD EPYC).", "r²SCAN+U single point with Berry-phase polarisation, 16 runs (30 atoms, 72 k-points, spin-polarised): 1.8 to 7.2 min each on 16 vCPUs, summing to 58 min.", "HSE06 single point (30 atoms, 36 k-points, spin-polarised): 2.3 min on 16 vCPUs (Intel Xeon).", "HSE06 DFPT permittivity and Born charges with their ground state (30 atoms, 36 k-points, spin-polarised): 15 min on 32 vCPUs (Intel Xeon).", "PBEsol+U single point (30 atoms, 36 k-points, spin-polarised): 23 s on 4 vCPUs (Intel Xeon).", "PBEsol+U single point (30 atoms, 144 k-points, spin-polarised): 42 s on 16 vCPUs (AMD EPYC).", "PBEsol+U relaxation (30 atoms, 36 k-points, spin-polarised, 6 steps): 25 s on 16 vCPUs (Intel Xeon).", "PBEsol+U single point with band energies, 2 runs (30 atoms, 144 k-points, spin-polarised): 24 s (bands at 4 k-points) and 43 s (bands at 48 k-points) on 16 vCPUs (AMD EPYC).", "PBEsol+U DFPT Γ-point phonons, permittivity and Born charges with their ground state (30 atoms, 50 k-points, 72-point k-mesh for the field's response in a reduced basis, spin-polarised): 25 min on 16 vCPUs (AMD EPYC).", "Together these used 34 vCPU-hours."]}}